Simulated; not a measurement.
{"formula": "S", "space_group": "Fddd", "property": "band gap", "method": {"name": "HSE06, without phonons or spin–orbit coupling, but for the values that name the coupling", "program": "dft", "known_error": "In our tests on 150 semiconductors to which it gave 1 to 4 eV, HSE06 missed the measured gap by 0.3 eV on average, and was up to about 1 eV too narrow in ionic ones."}, "notes": ["HSE06's band edges were sought on its k-mesh, at points where the ground state's bands lie at or near their edges, and where its own levels pointed to a narrower gap. So a place that symmetry doesn't fix is usually taken from those bands, and is only rough.", "Coordinates of k are in the reciprocal axes of the conventional cell.", "The remaining notes are on the crystal's structure and ground state.", "A crystal with this formula and space group has been made, but this one began from another, predicted structure, and needn't have the same arrangement of atoms."], "structure": {"origin_choice": 2, "cell": {"a": 4.848, "b": 11.63, "c": 18.46}, "sites": [["S", "16f", 0.125, 0.2749, 0.125], ["S", "16g", 0.125, 0.125, 0.3113]], "relaxed_in": "r²SCAN+rVV10", "starting_structure": "a calculated one from the Alexandria database"}, "values": {"band_gap_eV": 2.58, "gap_type": "indirect", "valence_top_at": "Γ", "conduction_bottom_at": "near k = (0, 0.3, 0)", "least_direct_gap_eV": 2.62, "least_direct_gap_at": "Γ", "band_gap_with_spin_orbit_eV": 2.58}, "measured": ["Measured on S (orthorhombic, Fddd): band gap 2.6 eV."], "ground_state": {"method": "r²SCAN+rVV10", "program": "dft", "energy_above_hull_meV_per_atom": 86, "band_gap_eV": 1.76, "magnetic_order": "none"}, "notes_on_the_results": {"notes": ["At their nearest, the two edges' k-points lie 0.16 Å⁻¹ apart.", "Spin–orbit coupling doesn't change the gap in r²SCAN on this structure, and so is taken not to change HSE06's.", "The remaining notes are on the crystal's structure and ground state.", "Another structure of this formula, a measured one (COD 9011362) in space group Fddd too, made of separate S₈ molecules, lies 86 meV per atom below the crystal."]}, "run_times": {"this_property": ["HSE06 single point with band energies (8 atoms, 48 k-points, bands at 2 k-points): 17 s on 16 vCPUs (Intel Xeon).", "r²SCAN single point, 2 runs (8 atoms): 6 s (48 k-points) and 9 s (160 k-points) on 4 vCPUs (Intel Xeon).", "r²SCAN single point with band energies, 2 runs (8 atoms, 48 k-points): 7 s (bands at 16 k-points) and 12 s (bands at 72 k-points) on 4 vCPUs (Intel Xeon).", "r²SCAN+SOC single point with band energies (8 atoms, 48 k-points, with a search for the band edges over many further k-points): 6 s on 16 vCPUs (Intel Xeon).", "Together these used 8.4 vCPU-minutes.", "Of these, the runs added for a study of the band edges with spin–orbit coupling (methods run: r²SCAN, r²SCAN+SOC) used 3.9 vCPU-minutes.", "A calculation may also rest on runs that weren't added for it."]}}